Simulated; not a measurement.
{"formula": "Sr2Al2O5", "space_group": "Ima2", "property": "point defect", "of": {"defect": "Li on Sr's site"}, "method": {"name": "r²SCAN supercell at one k-point, searched from several starting structures in PBEsol, corrected for its size, and set against HSE06's band edges", "program": "VASP 6.6.1, with our DFT code for the band edges and the permittivity, and pydefect 0.10.1 for the correction", "known_error": "Twenty-four acceptors' levels were 0.26 eV from measured ones on average, and mostly too deep; formation energies were 0.5 eV off for Schottky and Frenkel pairs, nearly all in halides, and a like calculation of neutral oxygen vacancies was 0.8 eV off."}, "notes": ["Charges from +1 to −1 were calculated, in a supercell of 90 atoms whose images lie 11.4 Å apart. There, at one mean-value k-point, away from Γ, VASP relaxed eight defect structures with PBEsol, and then, with r²SCAN, the best at each charge that the defect held. A relaxation stops, often at its first step in the second functional, once it is predicted to gain under 4 meV more in the first or 8 meV in the second, and that gain is counted. One that runs out of steps may have up to 50 meV left. The size correction (after Kumagai and Oba) uses a static permittivity of 11 to 21 by axis.", "Only the nearest neighbours are listed, so longer bonds may be left out.", "The remaining notes are on the crystal's structure and ground state.", "The gap in r²SCAN is typically 20 to 30% too narrow, by our tests."], "caution": "Some of these results are doubtful; see the notes after them.", "values": {"stable_charges": null, "transition_levels": null, "formation_energy_with_fermi_level_at_valence_band_top_eV": null, "formation_energy_with_fermi_level_in_mid_gap_eV": null}, "structure": {"cell": {"a": 14.867, "b": 5.547, "c": 5.423}, "sites": [["Sr", "8c", 0.1116, 0.0122, 0], ["Al", "4a", 0, 0, 0.4963], ["Al", "4b", 0.25, 0.572, 0.0237], ["O", "4b", 0.25, 0.6739, 0.33], ["O", "8c", 0.0072, 0.7478, 0.2474], ["O", "8c", 0.1414, 0.0489, 0.4858]], "relaxed_in": "r²SCAN", "starting_structure": "a calculated one from the Alexandria database"}, "ground_state": {"method": "r²SCAN", "program": "our DFT code", "energy_above_hull_meV_per_atom": 52, "magnetic_order": "none"}, "notes_on_the_results": {"notes": ["The band edges are HSE06's, by our DFT code, 4.6 eV apart. Aligned by the mean electrostatic potential, HSE06's valence-band top lies 0.83 eV below r²SCAN's, and its conduction-band bottom 0.19 eV above r²SCAN's, whose gap is 3.55 eV with the supercell's settings. Unless it is said below, a deep level stays put while those edges move, so its depth changes by that edge's shift.", "The defect's levels aren't settled, since at a charge of +1 the whole cell rearranged. Started from the same rearrangement, the perfect supercell gains nothing that matters in PBEsol, so the rearrangement is the defect's own, and reaches too far for this cell.", "The study goes on without counting those runs of the defect, so none of the numbers below is settled. That leaves no calculated state at a charge of +1, though one there may be stable. It may lie far lower, so any formation energy below may be far too high, and any charge beyond those that were calculated is a guess. As the Fermi level rises through the gap, the defect's charge goes from 0 to −1. (0/−1) lies 1.17 eV above the valence-band top and 3.40 eV below the conduction-band bottom: its hole traps itself on a pair of O that were 2.70 Å apart. That comes from the closed shell's own orbital, counted from the band edge, which avoids the self-interaction that spreads such a carrier. This level moves with that edge, so HSE06's shift is no part of its depth.", "At a charge of −1, it has 5 O at 2.15 to 2.26 Å, where Sr had 8 O at 2.48 to 2.83 Å (of which 3 O are now 2.82 to 3.43 Å away), and lies 0.6 Å off the site. At a charge of 0 the defect has the trapped hole. It is shared by two O, which close from 2.70 to 2.46 Å and hold 56% and 24% of its orbital.", "Formation energy, not settled: 0.34 eV with the Fermi level in mid-gap (1.45 eV at the valence-band top and −1.95 eV at the conduction-band bottom), under the conditions of growth that favour the defect most, with chemical potentials, counted from the elements at 0 K, of −2.67 eV for Li and −4.87 eV for Sr, in equilibrium with O₂ gas at 1000 K and 1 bar, solid Sr₃Al₄O₉ (structure by analogy), solid Sr₁₀Al₆O₁₉ from the Materials Project and solid LiSr₂AlO₄ from our own calculations. Where the energy is below zero, the defect would form until it had moved the Fermi level. These energies put the crystal 52 meV per atom above its competing phases of other formulas, so it is taken as level with them, which narrows the chemical potentials' range or fixes them.", "At a charge of 0 the defect can capture an electron from the conduction-band bottom, which frees 3.40 eV. Its luminescence isn't settled, since its levels aren't, so these numbers are only for information. The atoms then move, by 4.6 amu^½ Å in mass-weighted distance, and give 1.25 eV to phonons, so the emission peaks at 2.15 eV. Of that relaxation, 0.39 eV is the correction for the cell's size, mostly for the ions' polarisation beyond it. The motion and its forces are only those within the cell. By the forces that set off that motion, the phonons' mean energy is 61 meV, and so the Huang–Rhys factor is 20. That makes the band 0.65 eV wide at half its height in the cold, and 0.71 eV at 300 K. The two states' parabolas cross 0.93 eV up, which is the classical barrier to capture without light. Any error in HSE06's gap passes into these energies.", "At a charge of +1 at least one starting structure didn't settle, or rearranged the whole cell, and is left out."]}, "run_times": {"this_property": ["Our DFT code, r²SCAN single point (18 atoms, 36 k-points): 7 s on 4 vCPUs (AMD EPYC 9R45).", "Our DFT code, HSE06 single point (18 atoms, 32 k-points): 43 s on 16 vCPUs (Intel Xeon).", "Our DFT code, r²SCAN single point with band energies (18 atoms, 128 k-points, bands at 4 k-points): 37 s on 4 vCPUs (Intel Xeon Platinum 8259CL).", "Our DFT code, r²SCAN DFPT Γ-point phonons, permittivity and Born charges with their ground state (18 atoms, 36 k-points, further k-points of its own for the field's response): 77 s on 4 vCPUs (AMD EPYC).", "pydefect, finite-size charge corrections, 19 runs: 2 to 5 s each on 4 vCPUs, summing to 58 s.", "Its runs, timed or not, include those on the perfect crystal, and any on an element, but not those behind its hull of competing phases."]}}